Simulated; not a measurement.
{"formula": "CuAsF6", "space_group": "P-31c", "property": "elastic stiffness", "method": {"name": "r²SCAN, from the stresses under strains of about 1% with the atoms relaxed, at 0 K", "program": "dft", "known_error": "In our tests of r²SCAN on semiconductors and insulators without moments, the bulk modulus was typically 6% from the measured one (167 crystals), and the shear modulus 4%, mostly too high (57). The strained cells have tetrahedra with Blöchl's correction."}, "notes": ["The constants are the independent ones, in Voigt's notation, with x along a and y in the plane of a and b.", "The first three moduli are a polycrystal's, as Hill's means of Reuss's and Voigt's bounds, and they give the sound speeds and the Debye temperature. The hydrostatic bulk modulus is a single crystal's, in the limit of zero pressure. The minimum conductivity is Cahill's estimate of what vibrations alone would carry in the same solid fully disordered, at high temperature, and isn't the crystal's.", "An elastically stable crystal can still have unstable vibrations.", "The remaining notes are on the crystal's structure and ground state.", "r²SCAN puts Cu's and Ag's filled d levels too high, so such a compound's gap is typically 1 to 2 eV too narrow, and can close."], "structure": {"cell": {"a": 4.984, "c": 9.386}, "sites": [["Cu", "2c", "1/3", "2/3", 0.25], ["As", "2b", 0, 0, 0], ["F", "12i", 0.0217, 0.2992, 0.1092]], "relaxed_in": "r²SCAN", "starting_structure": "a calculated one from the Alexandria database"}, "values": {"bulk_modulus_GPa": 23.4, "shear_modulus_GPa": 11.7, "young_modulus_GPa": 30.1, "poisson_ratio": 0.29, "elastically_stable": true, "elastic_constants_GPa": {"C11": 35.9, "C12": 11.1, "C13": 16.2, "C33": 61.2, "C44": 10.2, "C15": -3.6}, "density_g_per_cm3": 4.15, "hydrostatic_bulk_modulus_GPa": 22.4, "bulk_modulus_bounds_GPa": [22.4, 24.4], "shear_modulus_bounds_GPa": [10.9, 12.5], "universal_anisotropy_index": 0.85, "bulk_over_shear_modulus": 2.0, "young_moduli_along_x_y_z_GPa": [28.2, 28.2, 50.0], "linear_compressibilities_along_x_y_z_per_TPa": [19.1, 19.1, 6.21], "longitudinal_sound_speed_km_per_s": 3.07, "transverse_sound_speed_km_per_s": 1.68, "mean_sound_speed_km_per_s": 1.87, "debye_temperature_K": 239, "minimum_lattice_thermal_conductivity_W_per_m_K": 0.66}, "ground_state": {"method": "r²SCAN", "program": "dft", "energy_above_hull_meV_per_atom": 96, "magnetic_order": "none"}, "run_times": {"this_property": ["r²SCAN relaxation in a fixed cell for the elastic constants, 5 runs (16 atoms, 1,568 k-points): from 28 s (1 step) to 89 s (5 steps) on 16 vCPUs, summing to 4.4 min.", "r²SCAN single point for the elastic constants (16 atoms, 1,568 k-points): 14 s on 16 vCPUs (Intel Xeon).", "Together these used 74 vCPU-minutes."]}}